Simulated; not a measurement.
{"formula": "Au3In", "space_group": "Pmmn", "property": "core-level shift in X-ray photoemission", "of": {"line": "Au 4f", "reference": "gold, in space group 225"}, "method": {"name": "r²SCAN without spin–orbit coupling, with a core electron lifted to the Fermi level on one atom in a supercell of 32 atoms, and the valence electrons relaxed (ΔSCF). Our own script subtracts the reference crystal's result", "program": "VASP 6.6.1", "known_error": "In our tests on 43 lines of metals it missed the measured shifts by 0.3 eV on average, and Pd's and Pt's in intermetallics were about 0.6 too high."}, "notes": ["The sites of Au are numbered as the structure lists them, and a value without a site is the mean over its atoms.", "A positive shift is a higher binding energy than the reference's. The initial-state part is from the level's depth in the ground state, and the screening part is positive where the hole is screened less well than in the reference. Satellites, vibrations and surfaces are left out.", "The level's depth is from the crystal's own cell, and the screening part from two runs of the supercell with the same settings, with the hole and without. There the hole's atom is a species of its own, and the others may have softer PAW files.", "The reference was calculated at its measured structure."], "caution": "The crystal's structure or ground state is in some doubt; see the notes after the results.", "structure": {"origin_choice": 2, "cell": {"a": 4.745, "b": 6.01, "c": 5.157}, "sites": [["Au", "2a", 0.25, 0.25, 0.1612], ["Au", "4e", 0.25, 0.0016, 0.6651], ["In", "2b", 0.25, 0.75, 0.1707]], "relaxed_in": "r²SCAN", "starting_structure": "a measured one from the Crystallography Open Database"}, "values": {"binding_energy_from_the_fermi_level_eV": 84.31, "binding_energy_shift_eV": 0.31, "initial_state_part_eV": 0.23, "screening_part_eV": 0.08, "binding_energy_from_the_fermi_level_by_site_eV": {"Au1": 84.33, "Au2": 84.3}, "binding_energy_shift_by_site_eV": {"Au1": 0.33, "Au2": 0.3}, "initial_state_part_by_site_eV": {"Au1": 0.25, "Au2": 0.23}, "screening_part_by_site_eV": {"Au1": 0.09, "Au2": 0.08}, "counted_from": "the Fermi level", "reference_counted_from": "the Fermi level"}, "ground_state": {"method": "r²SCAN", "program": "our DFT code", "energy_above_hull_meV_per_atom": 1, "magnetic_order": "none"}, "notes_on_the_results": {"notes": ["The remaining notes are on the crystal's structure and ground state.", "Learned potentials relaxed some other structures of this formula and put them higher, and DFT didn't calculate them, so one may still be lower."]}, "run_times": {"this_property": ["VASP, r²SCAN ground state with its core levels, 2 runs: 14 s (1 atom, 23×23×23 k-mesh) and 2.3 min (8 atoms, 588 k-points) on 16 vCPUs (AMD EPYC).", "VASP, r²SCAN ΔSCF core-level binding energy from a ground state and a core-hole run, 3 runs: from 2.1 min (27 atoms, 4×4×4 k-mesh) to 8.6 min (32 atoms, 45 k-points) on 16 vCPUs (AMD EPYC), summing to 18 min.", "Together these used 5.6 vCPU-hours.", "Its runs, timed or not, include those on its reference."]}}